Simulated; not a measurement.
{"formula": "C14H8Cl4N2OS", "space_group": "P-1", "property": "Bader charges", "method": {"name": "r²SCAN+rVV10, with Bader's analysis of the density", "program": "our DFT code", "known_error": "In our tests on over 100 crystals, our DFT code's and VASP's mean charges of an element differed by 0.01 e in the median, and by about 0.3 e at most, in perchlorates, where our DFT code's match a calculation with all the electrons."}, "notes": ["Sites are numbered by element in the order of the structure's list, and are given only where an element's atoms differ by 0.05 e or more.", "A Bader charge is not an oxidation state: in a salt it's usually smaller, and in an alloy it also counts how the atoms share the space.", "Our own script averages the atoms' charges, and gives any maximum of the density on a bond between two like atoms of a non-metal or metalloid to those atoms.", "The remaining notes are on the crystal's structure and ground state.", "In a crystal of molecules, the gap in r²SCAN+rVV10 was typically 35 to 45% narrower than by G₀W₀ in our tests."], "structure": {"cell": {"a": 6.906, "b": 10.769, "c": 10.792, "alpha": 99.6, "beta": 95.39, "gamma": 106.91}, "sites": [["C", "2i", 0.0081, 0.2537, 0.107], ["C", "2i", 0.0112, 0.0228, 0.3404], ["C", "2i", 0.0233, 0.3862, 0.151], ["C", "2i", 0.0321, 0.8665, 0.5988], ["C", "2i", 0.1202, 0.2363, 0.4828], ["C", "2i", 0.1465, 0.5737, 0.8807], ["C", "2i", 0.1715, 0.8369, 0.9615], ["C", "2i", 0.2082, 0.0134, 0.3644], ["C", "2i", 0.2169, 0.4821, 0.2278], ["C", "2i", 0.3176, 0.2285, 0.5021], ["C", "2i", 0.3275, 0.662, 0.9501], ["C", "2i", 0.3388, 0.7938, 0.9885], ["C", "2i", 0.3466, 0.6042, 0.4505], ["C", "2i", 0.3608, 0.1161, 0.4446], ["H", "2i", 0.0643, 0.4716, 0.3825], ["H", "2i", 0.0863, 0.3231, 0.5295], ["H", "2i", 0.1842, 0.8584, 0.6185], ["H", "2i", 0.1778, 0.9388, 0.9943], ["H", "2i", 0.4555, 0.6269, 0.9726], ["H", "2i", 0.4794, 0.8641, 0.0425], ["H", "2i", 0.4552, 0.3659, 0.6748], ["H", "2i", 0.5132, 0.1087, 0.4623], ["O", "2i", 0.3713, 0.5256, 0.1818], ["N", "2i", 0.202, 0.5142, 0.3546], ["N", "2i", 0.4752, 0.3327, 0.5839], ["S", "2i", 0.2913, 0.6238, 0.599], ["Cl", "2i", 0.1279, 0.4082, 0.8347], ["Cl", "2i", 0.1764, 0.0989, 0.7679], ["Cl", "2i", 0.2196, 0.2025, 0.1384], ["Cl", "2i", 0.2673, 0.8759, 0.2945]], "relaxed_in": "r²SCAN+rVV10", "starting_structure": "a measured one from the Crystallography Open Database"}, "values": {"mean_charges_e": {"C": 0.23, "H": 0.19, "O": -1.19, "N": -1.32, "S": 0.02, "Cl": -0.23}, "charges_of_unlike_sites_e": {"C1": 0.07, "C2": 0.1, "C3": 0.03, "C4": 0.03, "C5": 0.0, "C6": 0.06, "C7": 0.03, "C8": 0.1, "C9": 1.54, "C10": 0.4, "C11": 0.05, "C12": -0.01, "C13": 0.73, "C14": 0.05, "H1": 0.48, "H2": 0.09, "H3": 0.09, "H4": 0.09, "H5": 0.12, "H6": 0.07, "H7": 0.51, "H8": 0.09}, "mean_basin_volumes_Å3": {"C": 9.5, "H": 5.5, "O": 18.1, "N": 13.3, "S": 30.1, "Cl": 29.2}}, "ground_state": {"method": "r²SCAN+rVV10", "program": "our DFT code", "energy_above_hull_meV_per_atom": 272, "magnetic_order": "none"}, "notes_on_the_results": {"notes": ["The remaining notes are on the crystal's structure and ground state.", "Its volume ends 5% smaller than in the measured structure from which it began. The calculation leaves out thermal and zero-point expansion."]}, "run_times": {"this_property": ["Our DFT code, r²SCAN+rVV10 single point with Bader charges (60 atoms, 60 k-points): 34 s on 16 vCPUs (Intel Xeon)."]}}